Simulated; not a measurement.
{"formula": "CuGaI4", "space_group": "I-4", "property": "second-order optical susceptibility", "method": {"name": "r²SCAN perturbation theory to third order, for the electrons at low frequency with the ions held, on the structure from r²SCAN+rVV10", "program": "The DFT code, with our own scripts for the figures over directions", "known_error": "In our tests on 17 crystals with gaps over 1.5 eV in r²SCAN, a main entry was typically 15% from the one measured with infrared light and at worst 3 times it, in NaNO₂, and small entries were far rougher."}, "notes": ["The response has local fields but no excitons, and keeps r²SCAN's own gap, which is about 1.9 eV on its k-mesh, though a mesh can miss the band edges.", "d is half of χ⁽²⁾, in Voigt's notation with x, y and z along a, b and c. Symmetry, and Kleinman's at low frequency, gives the entries that aren't listed, and all change sign in the inverted crystal.", "A powder's d is Kurtz and Perry's root mean square over orientations, which ignores phase matching. The largest d is a size, without its sign.", "Copper's filled 3d levels lie too high in r²SCAN, which often makes the gap far too narrow, so the electrons' response may be several times too large.", "The values leave out spin–orbit coupling.", "The remaining notes are on the crystal's structure and ground state.", "r²SCAN+rVV10 puts Cu's and Ag's filled d levels too high, so such a compound's gap is typically 1 to 2 eV too narrow, and can close.", "With spin–orbit coupling a gap in r²SCAN+rVV10 is usually too narrow, so it needn't be nearer the real one than the gap without."], "structure": {"cell": {"a": 6.07, "c": 11.472}, "sites": [["Cu", "2a", 0, 0, 0], ["Ga", "2c", 0, 0.5, 0.25], ["I", "8g", 0.2439, 0.2492, 0.3772]], "relaxed_in": "r²SCAN+rVV10", "starting_structure": "a measured one from the Crystallography Open Database"}, "values": {"powder_d_pm_per_V": 20.6, "largest_d_with_pump_and_harmonic_polarised_alike_pm_per_V": 28.1, "light_polarised_for_that_d": "at θ = 55° from z and φ = −28° from x", "d_pm_per_V": {"d14": -20.0, "d31": 13.9}, "refractive_indices_for_light_polarised": {"across c": 2.17, "along c": 2.275}, "miller_ratio_pm_per_V": 0.356}, "ground_state": {"method": "r²SCAN+rVV10", "program": "dft", "energy_above_hull_meV_per_atom": 0, "magnetic_order": "none"}, "notes_on_the_results": {"notes": ["Miller's ratio is the powder's d over the cube of the mean linear susceptibility. The run bounds its own numerical error at 0.01 pm/V in an entry of d."]}, "run_times": {"this_property": ["r²SCAN DFPT Raman tensors and χ⁽²⁾ with their ground state (6 atoms, 4×4×4 k-mesh, 6×6×6 k-mesh for the density and further k-points of its own for the field's response): 86 s on 16 vCPUs (AMD EPYC)."]}}